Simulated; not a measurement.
{"formula": "Ni5As", "space_group": "C2/m", "property": "magnetic moments under pressure", "method": {"name": "r²SCAN, from cells of slightly less and more volume with the shape and atoms relaxed, at 0 K", "program": "dft", "known_error": "In our tests of r²SCAN on three strongly magnetic metals, the net moment's fall with pressure was within 12% of the measured one in two of them, but three times too small in YFe₂, and in 29 crystals whose d ln m/d ln V was 1 or more, another meta-GGA found no magnetic order in half, and typically differed by a factor of two in the rest."}, "caution": "The crystal's structure or ground state is in some doubt; see the notes after the results.", "structure": {"cell": {"a": 7.797, "b": 3.571, "c": 4.977, "beta": 108.48}, "sites": [["Ni", "2a", 0, 0, 0], ["Ni", "4i", 0.3286, 0, 0.6704], ["Ni", "4i", 0.3367, 0, 0.1646], ["As", "2c", 0, 0, 0.5]], "relaxed_in": "r²SCAN", "starting_structure": "a calculated one from the Alexandria database"}, "values": {"log_moment_slope_with_log_volume": 4.84, "hydrostatic_bulk_modulus_GPa": 195}, "ground_state": {"method": "r²SCAN", "program": "dft", "energy_above_hull_meV_per_atom": 64, "magnetic_order": "ferromagnetic", "kind_of_order_is_decided_in_this_method": false}, "notes_on_the_results": {"notes": ["With 2% less and more volume (steps of 0.02 in ln V), and the shape and atoms relaxed, in the same magnetic order, the pressure changes by +4.08 and −3.70 GPa, which is a bulk modulus of 195 GPa. Each 1% of volume changes a by 0.37%, b by 0.37% and c by 0.33%, and the angles too.", "The integral of the spin density's size, which is 0.39 μB per atom, changes by −10.08% when squeezed and by +9.26% when stretched, so d ln m/d ln V is 4.84. The net moment changes by −0.190 and +0.174 μB per formula unit.", "The remaining notes are on the crystal's structure and ground state.", "The magnetic order is undecided, since the lowest states are too close to rank with confidence. DFT often gives a metal weak moments that the real one lacks, so this one's may not be real."]}, "run_times": {"this_property": ["r²SCAN relaxation in a fixed cell, 9 runs (6 atoms, 1,470 k-points, spin-polarised): from 19 s (2 steps) to 52 s (3 steps) on 16 vCPUs (Intel Xeon), summing to 5.0 min."]}}